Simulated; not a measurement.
{"material": "P4/mbm YB₄(001) on Im-3m Mo(100)", "family": "joints between two conductors", "design": {"substrate": "Mo", "film": "YB4", "fit": 1}, "method": "One abrupt interface between two stoichiometric slabs in vacuum, at 0 K, with the film strained to the substrate. Indices are on the axes of each space group's standard setting. Each crystal was relaxed beforehand in r²SCAN+rVV10 in VASP. The learned potential PET-MAD ranked its faces and endings, and with D3 chose the arrangement, and but for magnetic metals and some other magnets set the film's thinning and inner displacements and each slab's far face, which DFT holds as they are. r²SCAN+rVV10 in our DFT code (PAW, 480 eV, dipole correction) relaxed up to 6 Å on each side of the interface, and the same atoms of each slab alone, for up to three pairs of endings. The values are those of the pair with the highest work of separation less the cost of its two cuts, which is the potential's less what the bare slabs gain in DFT.", "check_against_measurements": {"summary": "The works were compared with published values for 30 pairs. The 6 pairs of solid elements, whose values rest on estimated surface energies, were 0.27 J/m² off (root mean square), but the 24 of a metal on a carbide, nitride or boride, mostly measured as liquid drops and then raised by 28% (the median by which the solid metals' calculated surface energies exceed their liquids' measured surface tensions), were 1.3 J/m² too high on average, and their differences hardly beat predicting none (1.15 against 1.26 J/m²). The work functions of 41 faces, nearly all of elements, were 0.31 eV off, and 0.11 eV too low on average. Works between other compounds, and the distance, are unchecked. About a fifth of the library was added after this comparison: most of its magnets, ordered alloys and semimetals, every crystal of over 24 atoms, and those with Pr, Nd or a noble gas.", "properties": {"work of separation": {"bar": "missed, with an error in a change of 1.18 J/m², against a bar of 0.45 and 1.44 for predicting no change", "least_change_taken_as_resolved": "1.45 J/m²"}, "contact potential": {"bar": "missed, with an error in a change of 0.41 eV, against a bar of 0.30 and 0.82 for predicting no change", "least_change_taken_as_resolved": "0.45 eV"}}}, "warnings": ["Nothing tests how far the two crystals would react in time, or whether this interface could be grown. Other faces, endings or oxygen contents can give very different values."], "caution": "Some of these results are doubtful; see the notes after them.", "substrate": {"formula": "Mo", "space_group": "Im-3m", "lattice_lengths_A": [3.149, 3.149, 3.149], "face": "(100)", "cells_in_the_ending": 1, "outer_planes_before_relaxing": "Mo, Mo at 1.6 Å", "bare_work_function_eV": 3.89}, "film": {"formula": "YB4", "space_group": "P4/mbm", "lattice_lengths_A": [7.096, 7.096, 4.013], "face": "(001)", "cells_in_the_ending": 1, "outer_planes_before_relaxing": "B₂, B₁₂ at 1.2 Å, B₂ at 2.4 Å", "on_the_relaxed_bare_face": "each element's outermost atom lies at a depth of 0.0 Å for B and 2.9 Å for Y", "note": "The lattice lengths are the unstrained crystal's, and the bare levels the strained film's.", "bare_work_function_eV": 4.63}, "fit": "1 cell of YB₄(001) on 5 of Mo(100), with [010] along [02-1], in 49.6 Å² and 100 atoms; the film is strained by −0.8% and −0.8% in the plane and +0.4% along its normal", "values": {"work_of_separation_J_per_m2": 5.65, "shortest_distance_across_A": 2.17, "contact_potential_eV": 0.74}, "standard_errors": {}, "definitions": {"work_of_separation_J_per_m2": "The energy to part the interface into two relaxed slabs, with the film still strained.", "shortest_distance_across_A": "The shortest distance between an atom of the substrate and one of the film.", "contact_potential_eV": "The film's work function less the substrate's, on the bare faces that join."}, "search": ["the learned potential PET-MAD, with D3's dispersion, relaxed 30 placings of 3 pairs of endings, and has a work of separation of 6.03 J/m² for this one", "YB₄ ends, before relaxing and in one cell of its face, in B₂, B₁₂ at 1.2 Å, B₂ at 2.4 Å"], "other_endings": [], "bonding": "shortest distance across 2.17 Å (B–Mo, the film's atom first); contacts within 1.17 times their covalent radii and 0.7 Å of both atoms' shortest: B–Mo 60.5 per nm² at 2.17–2.67 Å", "structure": {"cell_A": [[3.149, 6.298, 0.0], [-6.298, 3.149, 0.0], [0.0, 0.0, 35.84]], "symbols": "Mo Mo Mo Mo Mo Mo Mo Mo Mo Mo Mo Mo Mo Mo Mo Mo Mo Mo Mo Mo Mo Mo Mo Mo Mo Mo Mo Mo Mo Mo Mo Mo Mo Mo Mo Mo Mo Mo Mo Mo Y Y Y Y B B B B B B B B B B B B B B B B Y Y Y Y B B B B B B B B B B B B B B B B Y Y Y Y B B B B B B B B B B B B B B B B", "substrate_atoms": 40, "positions_from_the_learned_potential_A": [[-1.56, 4.73, 6.66], [-3.15, 3.15, 8.02], [-1.57, 4.72, 9.68], [-3.15, 3.15, 11.21], [-1.58, 4.72, 12.79], [-3.16, 3.16, 14.37], [-1.56, 4.69, 15.83], [-3.33, 3.2, 17.63], [-1.56, 7.88, 6.66], [-3.15, 6.3, 8.02], [-1.57, 7.87, 9.68], [-3.15, 6.3, 11.21], [-1.58, 7.87, 12.81], [-3.15, 6.3, 14.32], [-1.56, 7.89, 15.91], [-3.15, 6.28, 17.39], [-4.71, 4.73, 6.66], [-6.29, 3.15, 8.02], [-4.72, 4.72, 9.68], [0.0, 0.0, 11.21], [-4.72, 4.72, 12.81], [3.15, 6.29, 14.39], [-4.79, 4.71, 15.94], [-3.1, 9.33, 17.74], [1.58, 4.73, 6.66], [0.0, 3.15, 8.02], [1.58, 4.72, 9.68], [0.0, 3.15, 11.21], [1.57, 4.73, 12.81], [0.01, 3.14, 14.38], [1.56, 4.76, 15.93], [0.17, 3.28, 17.86], [-1.56, 1.58, 6.66], [0.0, 6.3, 8.02], [-1.57, 1.58, 9.68], [0.0, 6.3, 11.21], [-1.57, 1.58, 12.8], [-0.0, 6.3, 14.34], [-1.59, 1.58, 15.89], [0.03, 6.3, 17.51], [-3.42, 8.9, 29.18], [-3.09, 3.76, 29.17], [0.48, 3.01, 29.17], [-0.68, 6.5, 29.17], [-3.25, 6.33, 28.68], [-1.68, 1.6, 28.68], [0.74, 5.03, 27.36], [-0.94, 4.47, 27.36], [-5.1, 4.02, 27.36], [-4.55, 2.34, 27.36], [-4.04, 5.35, 27.37], [-2.46, 7.3, 27.37], [-2.27, 5.53, 27.37], [-4.22, 7.12, 27.37], [-1.37, 2.82, 27.37], [1.17, 6.68, 27.37], [-0.45, 1.3, 27.37], [-2.89, 1.91, 27.37], [-3.25, 6.33, 26.16], [-1.67, 1.6, 26.16], [-3.4, 8.9, 25.37], [-3.1, 3.75, 25.37], [0.48, 3.03, 25.37], [-0.68, 6.48, 25.37], [-3.25, 6.33, 24.55], [-1.67, 1.6, 24.55], [0.72, 5.03, 23.39], [-0.93, 4.48, 23.38], [-5.1, 4.0, 23.39], [-4.55, 2.35, 23.38], [-4.04, 5.34, 23.35], [-2.46, 7.31, 23.35], [-2.26, 5.54, 23.35], [-4.24, 7.12, 23.35], [-1.36, 2.83, 23.36], [1.16, 6.67, 23.37], [-0.45, 1.28, 23.36], [-2.9, 1.92, 23.36], [-3.25, 6.32, 22.14], [-1.68, 1.59, 22.17], [-3.4, 8.89, 21.31], [-3.09, 3.76, 21.35], [0.47, 3.03, 21.32], [-0.68, 6.5, 21.36], [-3.27, 6.33, 20.48], [-1.67, 1.58, 20.55], [0.75, 5.02, 19.5], [-0.91, 4.5, 19.59], [-5.03, 3.99, 19.52], [-4.56, 2.35, 19.48], [-4.03, 5.32, 19.29], [-2.51, 7.37, 19.29], [-2.21, 5.63, 19.34], [-4.26, 7.09, 19.27], [-1.42, 2.86, 19.44], [1.27, 6.64, 19.37], [-0.38, 1.35, 19.43], [-2.91, 1.83, 19.35], [-1.62, 4.72, 17.99], [-1.53, 1.64, 18.06]], "relaxed_positions_A": [[-1.56, 4.73, 6.66], [-3.15, 3.15, 8.02], [-1.57, 4.72, 9.68], [-3.15, 3.15, 11.21], [-1.58, 4.72, 12.79], [-3.16, 3.16, 14.36], [-1.54, 4.7, 15.8], [-3.22, 3.17, 17.6], [-1.56, 7.88, 6.66], [-3.15, 6.3, 8.02], [-1.57, 7.87, 9.68], [-3.15, 6.3, 11.21], [-1.57, 7.87, 12.82], [-3.15, 6.31, 14.32], [-1.54, 7.89, 15.93], [-3.15, 6.28, 17.37], [-4.71, 4.73, 6.66], [-6.29, 3.15, 8.02], [-4.72, 4.72, 9.68], [0.0, 0.0, 11.21], [-4.72, 4.73, 12.81], [3.16, 6.3, 14.38], [-4.76, 4.71, 15.93], [-3.12, 9.4, 17.66], [1.58, 4.73, 6.66], [0.0, 3.15, 8.02], [1.58, 4.72, 9.68], [0.0, 3.15, 11.21], [1.58, 4.74, 12.82], [0.03, 3.15, 14.37], [1.58, 4.78, 15.93], [0.06, 3.27, 17.82], [-1.56, 1.58, 6.66], [0.0, 6.3, 8.02], [-1.57, 1.58, 9.68], [0.0, 6.3, 11.21], [-1.56, 1.58, 12.8], [0.01, 6.31, 14.33], [-1.57, 1.61, 15.84], [0.04, 6.34, 17.47], [-3.46, 8.86, 29.18], [-3.12, 3.73, 29.18], [0.45, 2.98, 29.18], [-0.72, 6.46, 29.18], [-3.29, 6.29, 28.69], [-1.71, 1.57, 28.69], [0.7, 5.0, 27.37], [-0.97, 4.44, 27.37], [-5.14, 3.98, 27.37], [-4.58, 2.3, 27.37], [-4.08, 5.32, 27.38], [-2.49, 7.27, 27.38], [-2.31, 5.5, 27.38], [-4.26, 7.08, 27.38], [-1.41, 2.79, 27.38], [1.13, 6.65, 27.38], [-0.49, 1.27, 27.38], [-2.93, 1.87, 27.38], [-3.29, 6.29, 26.17], [-1.71, 1.57, 26.17], [-3.44, 8.86, 25.38], [-3.13, 3.72, 25.38], [0.44, 2.99, 25.38], [-0.71, 6.44, 25.38], [-3.28, 6.29, 24.56], [-1.71, 1.57, 24.56], [0.68, 4.99, 23.37], [-0.96, 4.44, 23.36], [-5.13, 3.96, 23.36], [-4.59, 2.32, 23.35], [-4.08, 5.3, 23.35], [-2.49, 7.28, 23.35], [-2.3, 5.5, 23.35], [-4.27, 7.08, 23.34], [-1.4, 2.8, 23.36], [1.12, 6.63, 23.37], [-0.48, 1.25, 23.36], [-2.94, 1.88, 23.36], [-3.29, 6.29, 22.14], [-1.72, 1.55, 22.17], [-3.44, 8.87, 21.34], [-3.12, 3.71, 21.36], [0.44, 2.98, 21.36], [-0.71, 6.47, 21.37], [-3.3, 6.31, 20.47], [-1.71, 1.53, 20.55], [0.7, 4.97, 19.51], [-0.96, 4.45, 19.61], [-5.06, 3.98, 19.53], [-4.6, 2.33, 19.45], [-4.06, 5.31, 19.3], [-2.55, 7.36, 19.29], [-2.26, 5.59, 19.33], [-4.31, 7.06, 19.25], [-1.47, 2.83, 19.45], [1.23, 6.58, 19.36], [-0.4, 1.32, 19.43], [-2.96, 1.79, 19.35], [-1.6, 4.77, 17.97], [-1.54, 1.61, 18.04]], "largest_force_eV_per_A": 0.017}, "notes_on_the_results": {"warnings": ["The joined cell has rearranged, moving an atom of B in YB₄ by 2.3 Å, and another search could end elsewhere.", "The crystals have begun to react or mix, and the values include that. These atoms have lost at least half of their shortest bonds to their own crystal, and are bonded to the other: 1 B of YB₄ (from B to Mo)."]}, "run_times": ["structure search with the learned potential PET-MAD and D3 (100 atoms): 167 s on 16 vCPUs (Intel Xeon).", "r²SCAN+rVV10 relaxation of a slab in our DFT code, 2 runs (60 to 100 atoms): 106 to 803 s each on 16 vCPUs (Intel Xeon).", "r²SCAN+rVV10 single point of a slab in our DFT code, 2 runs (60 to 100 atoms): 305 to 757 s each on 16 vCPUs (Intel Xeon).", "r²SCAN+rVV10 relaxation of a slab in our DFT code (40 atoms): 23 s on 16 vCPUs (AMD EPYC).", "r²SCAN+rVV10 single point of a slab in our DFT code (40 atoms): 23 s on 16 vCPUs (AMD EPYC)."]}